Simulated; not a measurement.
{"formula": "K2GeSe3", "space_group": "P-1", "property": "point defect", "of": {"defect": "Se vacancy", "site": ["Se", "2i", 0.3708, 0.8132, 0.921]}, "method": {"name": "HSE06 supercell at one k-point, with the atoms held where r²SCAN+rVV10 left them after a search in PBEsol, and corrected for its size", "program": "VASP 6.6.1, with our DFT code for the band gap and the permittivities, and pydefect 0.10.1 for the correction", "known_error": "Seven anion vacancies' levels were 0.5 eV from measured ones on average."}, "notes": ["The remaining notes are on the crystal's structure and ground state.", "The gap in r²SCAN+rVV10 is typically 20 to 30% too narrow, by our tests."], "caution": "Some of these results are doubtful; see the notes after them.", "structure": {"cell": {"a": 6.811, "b": 7.371, "c": 8.497, "alpha": 74.47, "beta": 72.64, "gamma": 66.77}, "sites": [["K", "2i", 0.1004, 0.2023, 0.1176], ["K", "2i", 0.3563, 0.5368, 0.3146], ["Ge", "2i", 0.3594, 0.0596, 0.6872], ["Se", "2i", 0.1564, 0.3874, 0.716], ["Se", "2i", 0.2761, 0.9552, 0.4705], ["Se", "2i", 0.3708, 0.8132, 0.921]], "relaxed_in": "r²SCAN+rVV10", "starting_structure": "a calculated one from the Materials Project"}, "values": {"host_band_gap_eV": 2.67, "stable_charges": [2, 1, 0], "further_charges_may_be_stable": true, "transition_levels": [{"charges": "+2/+1", "above_valence_band_eV": 0.32, "below_conduction_band_eV": 2.34}, {"charges": "+1/0", "above_valence_band_eV": 0.72, "below_conduction_band_eV": 1.94}]}, "ground_state": {"method": "r²SCAN+rVV10", "program": "our DFT code", "energy_above_hull_meV_per_atom": 0, "magnetic_order": "none"}, "notes_on_the_results": {"notes": ["Charges from +2 to 0 were calculated, in a supercell of 48 atoms whose images lie 11.6 Å apart. There, at one mean-value k-point, away from Γ, VASP relaxed seven defect structures with PBEsol, and then, with r²SCAN+rVV10, the best at each charge that the defect held. A relaxation stops, often at its first step in the second functional, once it is predicted to gain under 4 meV more in the first or 8 meV in the second, and that gain is counted. One that runs out of steps may have up to 50 meV left. The size correction (after Kumagai and Oba) uses a static permittivity of 6.7 to 8.1 by axis. Of three sites it is on the one that is lowest at a charge of +2, by 0.03 and 0.28 eV in PBEsol. Its other charges were started only there, and on another site its levels may differ.", "VASP then ran HSE06 on three of the defect's structures and on the perfect cell, with the atoms held. Those are the states that were stable in r²SCAN or might become so, and the hybrid hasn't tested any other charge. The valence-band top is the perfect cell's highest level, moved by r²SCAN's step from its k-point to the true top, and the gap of 2.7 eV is HSE06's by our DFT code.", "As the Fermi level rises through the gap, the defect's charge seems to go from +2 to +1, then 0. (+2/+1) lies 0.32 eV above the valence-band top and 2.34 eV below the conduction-band bottom. (+1/0) lies 0.72 eV above the valence-band top and 1.94 eV below the conduction-band bottom. No negative state was found to be stable in the gap.", "Counting from the valence-band top, the study from r²SCAN+rVV10's energies, in the same gap, has (+2/+1) at 0.20 eV; (+1/0) at 0.65 eV.", "At a charge of +2, its nearest Ge (at first 2.30 Å away) moves about 0.7 Å outwards. At a charge of +1, with one unpaired electron and 93% of the atoms' spin on one Ge and three Se, its nearest Ge (at first 2.30 Å away) moves about 0.05 Å outwards. At a charge of 0, its nearest Ge (at first 2.30 Å away) moves about 0.3 Å inwards.", "No run was made at a negative charge, since the search stops where PBEsol shows no level of the defect's own for more electrons, so such a state isn't ruled out.", "The study in r²SCAN has these doubts, which the hybrid hasn't tested. A separate search, for the crystal's doping limits, found this defect lower, with a formation energy at the valence-band top of 3.50 eV at a charge of −1 and 5.91 eV at −2, though perhaps on another site. So a stable charge or a level may be missing or wrong here.", "In the study in r²SCAN, the last hole at a charge of +2 is bound hardly more deeply, if at all, than one that traps itself in the perfect crystal, which gains 0.38 eV with its self-interaction avoided. So it may belong or pass to the host, and that charge may not be stable. HSE06 often makes so wide a gap too narrow, by a few tenths of an eV or, in the widest, by over 2 eV, so levels may lie further from one edge or both than is given, and one just inside the true gap may be missed."]}, "run_times": {"this_property": ["Our DFT code, r²SCAN single point, 2 runs (12 atoms): 11 s (36 k-points) and 33 s (120 k-points) on 4 vCPUs (Intel Xeon 6975P-C).", "Our DFT code, r²SCAN single point with band energies, 2 runs (12 atoms): 13 s (60 k-points, bands at 4 k-points) and 25 s (36 k-points, bands at 106 k-points) on 4 vCPUs.", "Our DFT code, r²SCAN single point with band energies, 2 runs (12 atoms, 36 k-points): 9 s (bands at 45 k-points) and 24 s (bands at 53 k-points) on 16 vCPUs (AMD EPYC).", "Our DFT code, HSE06 single point with band energies (12 atoms, 36 k-points, bands at 3 k-points): 1.9 min on 32 vCPUs (AMD EPYC).", "Our DFT code, r²SCAN DFPT Γ-point phonons, permittivity and Born charges with their ground state (12 atoms, 48 k-points, further k-points of its own for the field's response): 46 s on 16 vCPUs (AMD EPYC).", "pydefect, finite-size charge corrections, 10 runs: 2 to 3 s each on 4 vCPUs (AMD EPYC), summing to 23 s.", "Its runs, timed or not, include those on the perfect crystal, and the semilocal search for the defect's structures."]}}